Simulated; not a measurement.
{"formula": "Ti6P2O", "space_group": "C2/m", "property": "optical response and colour of a metal", "method": {"name": "r²SCAN", "program": "dft", "known_error": "In our tests on 21 metals, its reflectance near 633 nm missed the measured one by 4 percentage points in the median, but by 19 to 28 in copper, TiN and AuAl₂, and in an earlier test by 38 in VN."}, "notes": ["The spectrum is that of independent particles, without local fields or spin–orbit coupling. The free electrons' damping isn't calculated, but taken as 0.1 eV. The transitions between bands are smeared by 0.1 eV, and their lifetimes, which would smooth peaks and dips, are left out.", "A reflectance is a flat surface's at normal incidence, and the colour is that of its mirror reflection in daylight. They and ε are means over polarisations. The film is free-standing and has that mean ε, and the sunlight is AM1.5G. The sphere is far smaller than the wavelength, and a value for a range is a mean over photon energy.", "The lowest plasmon is taken as the first energy at which ε₁ rises through zero with an ε₂ under 2, or under 5 if that zero is sharp. The strongest peak of energy loss can lie far higher. Over 8 eV ε₁ often grazes zero, so the plasmon can be many eV wide, and another zero could have counted. Its energy hasn't been tested against measurement."], "values": {"unscreened_plasma_energy_of_free_electrons_eV": 2.77, "least_unscreened_plasma_energy_over_polarisations_eV": 1.98, "polarisation_of_plasmon_and_onset": "in the direction in which the crystal conducts best", "lowest_plasmon_eV": 19.51, "interband_onset_eV": null, "reflectance_percent": {"450 nm": 51, "550 nm": 57, "633 nm": 56, "650 nm": 56}, "permittivity_at_633_nm": {"ε1": 1.1, "ε2": 24}, "interband_ε2": {"0.5 eV": 72, "0.75 eV": 47, "1 eV": 33, "1.25 eV": 28, "1.5 eV": 25, "2 eV": 24, "3 eV": 13, "5 eV": 8.6}, "colour_CIELAB": {"L*": 80, "a*": -2, "b*": 4, "C*": 5}, "sunlight_absorbed_by_an_opaque_piece_percent": 43, "daylight_through_a_10_nm_film_percent": 20, "width_of_hyperbolic_range_eV": 0.0, "absorption_of_a_small_sphere_in_water_um2_per_um3": {"400 to 700 nm": 15, "700 to 1350 nm": 4.9}, "mean_interband_ε2_from_800_to_2500_nm": 38}, "structure": {"cell": {"a": 9.836, "b": 3.282, "c": 7.684, "beta": 91.19}, "sites": [["Ti", "4i", 0.0554, 0, 0.7404], ["Ti", "4i", 0.3602, 0, 0.5562], ["Ti", "4i", 0.3626, 0, 0.9527], ["P", "4i", 0.2495, 0, 0.2512], ["O", "2a", 0, 0, 0]], "relaxed_in": "r²SCAN", "starting_structure": "a calculated one from the Materials Project"}, "ground_state": {"method": "r²SCAN", "program": "dft", "energy_above_hull_meV_per_atom": 17, "magnetic_order": "none"}, "notes_on_the_results": {"notes": ["The free electrons' plasma energy is 2.77 eV (3.3 at 3° from c, 2.8 along b and 2.0 nearly perpendicular to the bc plane). The plasmon is given for light polarised in the direction in which the crystal conducts best. That polarisation's ε₁ first rises through zero at 1.37 eV, but with an ε₂ of 23 that is too damped to count as a plasmon. The lowest zero that is sharp, or has little loss, is the plasmon at 19.51 eV.", "For light polarised in the direction in which the crystal conducts best, the ε₂ of the transitions between bands is already over 1 at 0.3 eV, the lowest energy that is looked at, so no onset is given. A clear window, in which it stays under 1 just above the plasmon, is looked for only where the plasmon lies under 5 eV.", "At 633 nm, by axis, ε is −0.78 + 27i at 20° from a, 0.94 + 26i along b and 3.0 + 20i at 19° from c. Depending on the polarisation, the reflectance runs from 51 to 59%, a contrast of 8 points.", "The absorption of a small sphere of it in water has no strong, clear peak between 0.5 and 5 eV, but rises to 56 μm² per μm³ by 5 eV. The sphere's plasmon needs ε₁ near −3.5 and a small ε₂.", "From 2.62 eV to 3.98 eV, ε₁ is negative for one polarisation and positive for another, and that is the widest of several such stretches. But to count as hyperbolic it has to be larger in size than ε₂ in both, and no such range is 0.05 eV wide. Within that stretch it comes nearest at 3.69 eV, where ε is −1.3 + 9.7i along b and 1.5 + 12i at 38° from a."]}, "run_times": {"this_property": ["r²SCAN single point with independent-particle optics (9 atoms, 588 k-points, 69 empty bands, k·p interpolation between the k-points): 11 min on 16 vCPUs (AMD EPYC)."]}}